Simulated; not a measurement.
{"formula": "NiSbO4", "space_group": "I4_1md", "property": "optical response and colour of a metal", "method": {"name": "r²SCAN+U (U = 2.4 eV on Ni)", "program": "dft", "known_error": "In our tests on 21 metals, its reflectance near 633 nm missed the measured one by 4 percentage points in the median, but by 19 to 28 in copper, TiN and AuAl₂, and in an earlier test by 38 in VN."}, "notes": ["The spectrum is that of independent particles, without local fields or spin–orbit coupling. The free electrons' damping isn't calculated, but taken as 0.1 eV. The transitions between bands are smeared by 0.1 eV, and their lifetimes, which would smooth peaks and dips, are left out.", "A reflectance is a flat surface's at normal incidence, and the colour is that of its mirror reflection in daylight. They and ε are means over polarisations. The film is free-standing and has that mean ε, and the sunlight is AM1.5G. The sphere is far smaller than the wavelength, and a value for a range is a mean over photon energy. The dip is the lowest clear local minimum from 390 to 750 nm, and its place is only rough.", "These are the figures of the magnetic order that is given, and can change much with that order. The plasma energy and colour can be far off if the moments are false.", "The remaining notes are on the crystal's structure and ground state.", "r²SCAN+U can choose the wrong magnetic order, or give one to a crystal that really has none."], "caution": "Some of these results are doubtful; see the notes after them.", "structure": {"cell": {"a": 6.504, "c": 6.024}, "sites": [["Ni", "4a", 0, 0, 0], ["Sb", "4a", 0, 0, 0.4928], ["O", "8b", 0, 0.1923, 0.7471], ["O", "8b", 0, 0.1922, 0.2408]], "relaxed_in": "r²SCAN+U (U = 2.4 eV on Ni)", "starting_structure": "a calculated one, made by putting other elements into a structure from the Materials Project or the Crystallography Open Database and relaxing it with the learned potential PET-OMat"}, "values": {"unscreened_plasma_energy_of_free_electrons_eV": null, "polarisation_of_plasmon_and_onset": "none, as they are those of the mean ε", "lowest_plasmon_eV": null, "interband_onset_eV": null, "reflectance_percent": {"450 nm": 11, "550 nm": 14, "633 nm": 33, "650 nm": 37}, "permittivity_at_633_nm": {"ε1": -0.61, "ε2": 3.5}, "dip_in_reflectance": {"wavelength_nm": 510, "reflectance_percent": 7}, "interband_ε2": {"0.5 eV": 8.0, "0.75 eV": 8.3, "1 eV": 13, "1.25 eV": 16, "1.5 eV": 8.7, "2 eV": 3.1, "3 eV": 2.5, "5 eV": 2.4}, "plasmonic_quality_−ε1/ε2_at_633_nm": 0.17, "colour_CIELAB": {"L*": 47, "a*": 26, "b*": 12, "C*": 28}, "sunlight_absorbed_by_an_opaque_piece_percent": 69, "daylight_through_a_10_nm_film_percent": 79, "width_of_hyperbolic_range_eV": 0.0, "absorption_of_a_small_sphere_in_water_um2_per_um3": {"400 to 700 nm": 18, "700 to 1350 nm": 12}, "mean_interband_ε2_from_800_to_2500_nm": 11}, "ground_state": {"method": "r²SCAN+U", "program": "dft", "energy_above_hull_meV_per_atom": 67, "magnetic_order": "ferromagnetic"}, "notes_on_the_results": {"notes": ["In this method it is a semimetal, whose few free carriers depend on how the Fermi level is smeared. Their plasma energy comes out about 0.3 eV (0.3 across c and 0.2 along c), which is too rough to count as a value, and the plasmon gets none either.", "Up to 8 eV, the mean ε₂ of the transitions between bands has local peaks of 16 at 1.2 eV, 2.5 at 3.0 eV and 3.4 at 6.0 eV. It is already over 1 at 0.3 eV, the lowest energy that is looked at, so no onset is given.", "At 633 nm, by axis, ε is −1.4 + 3.0i across c and 0.97 + 4.5i along c. Depending on the polarisation, it reflects 37% across c and 25% along c, a contrast of 12 points.", "Between 0.5 and 5 eV, a small sphere of it in water absorbs with its most prominent peak at 1.94 eV, where its cross-section for each volume is 39 μm² per μm³ and ε is −1.5 + 3.2i for the polarisation that absorbs most. The sphere's plasmon needs ε₁ near −3.5 and a small ε₂.", "From 1.33 eV to 2.12 eV, ε₁ is negative for one polarisation and positive for another. But to count as hyperbolic it has to be larger in size than ε₂ in both, and no such range is 0.05 eV wide. Within that stretch it comes nearest at 2.02 eV, where ε is −0.86 + 2.5i across c and 1.4 + 3.8i along c.", "The remaining notes are on the crystal's structure and ground state.", "The crystal comes out as a metal with its U, which suits insulators: a U favours moments, and an order of charges or orbitals that would open a gap can be missed."]}, "run_times": {"this_property": ["r²SCAN+U single point with independent-particle optics (12 atoms, 720 k-points, 180-point k-mesh for the optics, 111 bands, k·p interpolation between the k-points, spin-polarised): 43 s on 16 vCPUs (AMD EPYC)."]}}